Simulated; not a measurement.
{"formula": "Ir2Ga", "space_group": "P2/m", "property": "orbital make-up of the electronic states", "method": {"name": "r²SCAN, with Löwdin's projections of the states", "program": "our DFT code", "known_error": "In our tests on 61 crystals, our DFT code and VASP agreed within 0.05 eV on a centre and 1 point on a share nine times in ten, but another choice of orbitals often changes a share by 10 to 60% of itself, and typically moves a centre by 0.1 eV, or by 0.3 for an early metal's d and 0.7 for a metal's p."}, "notes": ["Our DFT code projects the states on free atoms' orbitals, made orthogonal by Löwdin's method, and our own script averages over energy, so counts and shares are approximate.", "A shell's centre is the mean energy of the middle 80% of its filled states, over all its element's atoms, and its marks are the means around their 10% and 90% points. Its count includes its share of the bonds, so a formally empty shell has one too.", "Energies are from the Fermi level, and states are counted down to −12 eV, or −17 for Ga 4s and Ga 4p. A shell may have gaps between its marks, so its centre is a mean and needn't be a level. Weight in a distant band can pull a mark far out, and the centre too.", "Densities of states are of both spins, and are converged to about 5%, except beside narrow peaks and in dips. Those at the Fermi level are averaged over about 0.1 eV, so beside a steep edge they take in its tail.", "The rest of the states lies in shells that aren't named, such as most elements' outer s, or in no orbital, as between the atoms. Most metals' empty p shells aren't projected on, so their neighbours' counts and shares take in part of that weight.", "These states are calculated without spin–orbit coupling, which would split Ir 5d."], "structure": {"cell": {"a": 4.626, "b": 2.804, "c": 6.572, "beta": 98.6}, "sites": [["Ir", "1a", 0, 0, 0], ["Ir", "1e", 0.5, 0.5, 0], ["Ir", "2m", 0.2669, 0, 0.6545], ["Ga", "2n", 0.2258, 0.5, 0.3223]], "relaxed_in": "r²SCAN", "starting_structure": "a calculated one from the Alexandria database"}, "values": {"filled_shells": {"Ir 5d": {"electrons_per_atom": 7.9, "centre_eV": -3.25, "lower_mark_eV": -6.2, "upper_mark_eV": -0.8}, "Ga 4s": {"electrons_per_atom": 1.0, "centre_eV": -8.11, "lower_mark_eV": -10.7, "upper_mark_eV": -3.3}, "Ga 4p": {"electrons_per_atom": 2.2, "centre_eV": -4.99, "lower_mark_eV": -8.9, "upper_mark_eV": -1.6}}, "states_at_the_fermi_level_per_eV_per_atom": 0.44, "mean_states_per_eV_per_atom_in_ranges_from_the_fermi_level": {"−1.5 to 0 eV": 0.92, "−0.3 to 0 eV": 0.56, "0 to 0.3 eV": 0.4, "0 to 1.5 eV": 0.45}, "shares_at_the_fermi_level_percent": {"Ir 5d": 82, "Ga 4p": 8, "Ga 4s": 3, "the rest": 7}, "states_at_the_fermi_level_per_eV_per_atom_of_its_element": {"Ir 5d": 0.55, "Ga 4s": 0.037, "Ga 4p": 0.11}}, "ground_state": {"method": "r²SCAN", "program": "our DFT code", "energy_above_hull_meV_per_atom": 32, "magnetic_order": "none"}, "notes_on_the_results": {"notes": ["Within 1.5 eV of the Fermi level the density of states, per eV and atom and averaged over about 0.1 eV, is highest (1.17) at −0.90 eV. Within 1.5 eV of the Fermi level it is lowest (0.38) at +0.25 eV."]}, "run_times": {"this_property": ["Our DFT code, r²SCAN single point with density of states (6 atoms, 624 k-points, 3,220-point k-mesh for the density of states): 23 s on 16 vCPUs (AMD EPYC)."]}}